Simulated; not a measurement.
{"formula": "CsEuSiS4", "space_group": "P2_12_12_1", "property": "pair of antisites", "of": {"defect": "Eu and Si on each other's sites", "ends_as": "another defect, in which an exchanged atom lies far from the site that it was given", "charge": 0}, "method": {"name": "r²SCAN+rVV10 supercell, relaxed in a fixed cell", "program": "dft", "known_error": "It wasn't checked against measurement; in our tests larger cells changed it by up to 0.52 eV, and may change it by more where the two atoms aren't neighbours or leave their sites."}, "notes": ["Two nearby atoms of unlike elements, from among Cs, Eu and Si, were exchanged in a ferromagnetic supercell of 112 atoms that repeats every 13.5 Å, and all atoms were relaxed in the fixed cell.", "This functional tends to spread electrons that may really be localised, with a distortion and a deep level, and no starting structure was made to localise a single one.", "Only the neutral defect was calculated, though in a crystal with a gap a charged one may cost less.", "The remaining notes are on the crystal's structure and ground state.", "r²SCAN puts Eu's filled 4f levels too high, which narrows the gap of a compound of divalent Eu or closes it, and its volume can be 5% too small. It also binds trivalent Eu too weakly, by about 0.6 eV for each Eu atom beyond its usual error, in our test against measurement.", "Beside the open 4f shell of trivalent Ce, Eu or Yb, the gap in r²SCAN+rVV10 usually opens at the 4f levels, and was 4 to 8 times too narrow in our tests on five oxides.", "r²SCAN+rVV10 can choose the wrong magnetic order, or give one to a crystal that really has none."], "caution": "The crystal's structure or ground state is in some doubt; see the notes after the results.", "structure": {"cell": {"a": 6.466, "b": 6.761, "c": 17.56}, "sites": [["Cs", "4a", -0.0094, 0.0098, 0.0324], ["Eu", "4a", 0.2118, 0.529, 0.7254], ["Si", "4a", 0.2152, 0.0192, 0.3357], ["S", "4a", 0.0432, 0.5169, 0.0915], ["S", "4a", 0.0674, 0.7514, 0.8569], ["S", "4a", 0.1116, 0.2467, 0.8468], ["S", "4a", 0.113, 0.0689, 0.2223]], "relaxed_in": "r²SCAN+rVV10", "starting_structure": "a measured one from the Crystallography Open Database"}, "values": {"energy_to_exchange_two_nearby_atoms_eV": 2.43}, "ground_state": {"method": "r²SCAN+rVV10", "program": "dft", "energy_above_hull_meV_per_atom": 0, "magnetic_order": "ferromagnetic", "kind_of_order_is_decided_in_this_method": false}, "notes_on_the_results": {"notes": ["The cheapest pair that stays exchanged is Eu–Si (3.44 Å), whose exchange takes 2.43 eV.", "The exchanged Si ends 1.3 Å from the site that it was given, so the energy is that of what the swap turns into, and not of a plain pair of antisites. The distances that shorten by 0.4 Å or more, to under 3.6 Å, are 2 S–Si from 2.85 to 2.11 Å, 1 Eu–S from 3.85 to 2.99 Å, 1 S–S from 3.68 to 2.07 Å, 1 S–Si from 2.98 to 2.13 Å, 1 S–Si from 2.83 to 2.22 Å, 1 Eu–S from 4.20 to 3.47 Å and 8 more, which may include new bonds. In all, 1 Cs, 1 Si, 1 Eu and 2 S move by 0.6 to 2.4 Å.", "The exchanged atoms' moments: Eu +6.4 μB, against +6.3 on its own site. Each is counted in a sphere whose size follows the atom's shortest bond, so part of a change can come from that. It changes the crystal's net moment by +2.00 μB. The crystal's gap in r²SCAN+rVV10 is 0.12 eV, and the swap leaves 3.0 electrons in the conduction band or near it. Electrons or holes crowd the band of so small a cell, and an estimate of that, 0.14 eV, has been taken off the energy. Even so, the swap's energy can lie 0.5 eV from a lone one's.", "A learned potential (PET-OMat) gave DFT its first guesses, and found no other low minimum by pushing the atoms around this pair, leaving aside any in which it goes back. Also relaxed: Cs–Eu (4.99 Å), 0.52 eV higher; Cs–Eu (4.71 Å), 0.57 eV higher; Cs–Eu (4.63 Å), 0.68 eV higher; Cs–Si (4.26 Å), 1.46 eV higher. Eu–Si (3.40 Å) and Cs–Si (3.95 Å) don't count, since on relaxing one of the two atoms goes back to its own site. But the exchange of Eu–Si (3.40 Å) then leaves another defect, with an atom of Si 2.2 Å from the nearest Si site. That takes only about 0.2 eV, on the relaxation's k-points and with no further check, so the crystal may disorder more easily than its swap suggests. Further pairs were relaxed only with that potential, which puts Cs–Si (4.36 Å) and Eu–Si (3.65 Å) higher, though it can misrank them.", "The remaining notes are on the crystal's structure and ground state.", "Learned potentials relaxed some other structures of this formula and put them higher, and DFT didn't calculate them, so one may still be lower.", "Its Eu has a moment of about 6 μB, which marks it as trivalent, or nearly so. The real trivalent ion has no moment in its ground state, since its orbital moment, which is left out here, cancels its spin. r²SCAN+rVV10 also puts its one empty majority-spin 4f level at or just above the Fermi level, which closes any real gap or makes it far too narrow.", "The magnetic order is undecided, since the lowest states are too close to rank with confidence."]}, "run_times": {"this_property": ["The learned potential PET-OMat, relaxations of a supercell with an antisite pair (112 atoms, 9 defect positions): 2.8 min on 16 vCPUs (Intel Xeon).", "r²SCAN+rVV10 relaxation in a fixed cell, 9 runs (112 atoms, 4 k-points, spin-polarised): from 3.3 min (5 steps) to 25 min (43 steps) on 16 vCPUs, summing to 86 min.", "r²SCAN+rVV10 single point, 17 runs (spin-polarised): from 35 s (28 atoms, 16 k-points) to 13 min (112 atoms, 3×3×3 k-mesh) on 16 vCPUs, summing to 54 min.", "Together these used 38 vCPU-hours.", "Its runs, timed or not, include those on the perfect crystal."]}}